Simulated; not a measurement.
{"formula": "Ca4Ni3C5", "space_group": "C2/m", "property": "phonon-limited electrical resistivity", "method": {"name": "An attempt at harmonic phonons and their coupling to the electrons by linear response in r²SCAN, without spin–orbit coupling, and then at the Boltzmann equation, whose result our own script scales to the converged plasma energy", "program": "dft", "known_error": "In our tests, several metals that have been made had an imaginary phonon in PBEsol, and of the 48 that didn't, three had one in r²SCAN."}, "notes": ["The DFT code relaxed the crystal again in r²SCAN, where its volume is the same. Linear response gave its harmonic phonons and their coupling to the electrons, on a mesh that stands for a supercell 11 Å wide. The electrons' smearing of 0.4 eV, with which the phonons were calculated, can hide a weak charge-density wave. For the sums over the Fermi surface, the phonons and their coupling were interpolated onto a much denser mesh."], "caution": "Some of these results are doubtful; see the notes after them.", "values": {"resistivity_300K_microohm_cm": null}, "structure": {"cell": {"a": 11.049, "b": 3.744, "c": 9.743, "beta": 112.56}, "sites": [["Ca", "4i", 0.1001, 0, 0.3983], ["Ca", "4i", 0.2555, 0, 0.8368], ["Ni", "2a", 0, 0, 0], ["Ni", "4i", 0.4589, 0, 0.163], ["C", "2b", 0, 0.5, 0], ["C", "4i", 0.3277, 0, 0.3888], ["C", "4i", 0.3983, 0, 0.3095]], "relaxed_in": "r²SCAN", "starting_structure": "a calculated one from the Materials Project"}, "ground_state": {"method": "r²SCAN", "program": "dft", "energy_above_hull_meV_per_atom": 0, "magnetic_order": "none"}, "notes_on_the_results": {"notes": ["No value is given. Its phonons are real at the calculated wavevectors but come out imaginary between them, as they do in a crystal that is nearly unstable, or on a mesh that is too coarse. One such is 5.2i meV, which may be a real instability or the interpolation's fault. There were 2 runs, in which the phonons' mesh, the k-points and the Fermi surface's mesh stood for supercells of the following widths. At 11, 34 and 90 Å, some phonons came out imaginary between the calculated wavevectors, and λ was 0.17. At 13, 39 and 105 Å, some phonons came out imaginary between the calculated wavevectors. No larger mesh was tried, by our limits on a calculation's memory and time. The last run that gave numbers is the one at 11, 34 and 90 Å.", "The run's numbers follow all the same. They may be far off.", "By the Boltzmann equation, phonons give a perfect crystal 65.9 μΩ cm at 300 K, as the inverse of its mean conductivity. Its principal values are 37.6 at 9° to c, 73.0 along b and 192 at 32° to a.", "Carriers, in r²SCAN: a plasma energy of 1.63 eV, 0.23 states per eV per atom at the Fermi level, and a root mean square speed of 0.26 × 10⁶ m/s. The plasma energy is a root mean square over directions. Its principal values are 0.961 at 32° to a, 1.56 along b and 2.15 at 9° to c. The density of states is averaged over much less than 0.1 eV, and a mean over that range differs from it.", "Scattering: λ = 0.17, and λ_tr = 0.18 with each collision counted by how much it turns the current. Half of λ_tr comes from phonons under 21.2 meV. The lifetime, by Drude's formula, is 27.9 fs.", "In μΩ cm, the resistivity is 1207 λ_tr over the square of the plasma energy in eV, times 0.86 for how fully 300 K excites the phonons, and times 0.93 for the rest: the current favours the states that scatter least, and the bands change within kT of the Fermi level. With only the temperature and the phonons' excitation changed, as in Ziman's formula, it rises by 0.399% per K at 300 K, and falls to 8.73 μΩ cm at 77 K, where that formula errs high. Half of the resistivity at 77 K comes from phonons under 14.1 meV.", "The mean free path, weighted by the current, is 9.14 nm. A square wire 8 nm wide along b, the best of three directions at right angles, would have 113 μΩ cm, if its walls scatter every electron diffusely. Wires in other directions may differ: in our two tests on cubic metals, they gave up to 7% more in NiAl, and about twice as much in ReO₃.", "By Drude's formula, the resistivity is scaled from the plasma energy on the Fermi surface's mesh to the converged one. The mean free path isn't scaled, and its change with the mesh isn't given. With an eighth of the points on the mesh for the Fermi surface, the resistivity comes out within 1%, and the wire's differs by under 1%. The full mesh's density of states is within 3% of the converged one. These numbers are from the run at 11, 34 and 90 Å. The phonons were calculated directly at none of the wavevectors that would double the primitive cell, so an instability there could be missed. The usual correction of the interpolated phonons, from a finer mesh of k-points, couldn't be had, so they are interpolated plainly, which can put λ a fifth or more off.", "The Fermi level lies on a narrow peak, where the density of states is 26% above its mean over about 0.2 eV either way. The smeared phonons don't feel that peak, and scattering would wash it out, so λ may be too high."]}, "run_times": {"this_property": ["r²SCAN single point (12 atoms, 48 k-points): 6 s on 4 vCPUs (Intel Xeon).", "r²SCAN single point (12 atoms, 540 k-points): 16 s on 16 vCPUs (Intel Xeon).", "r²SCAN relaxation (12 atoms, 200 k-points, 3 steps): 13 s on 16 vCPUs (Intel Xeon).", "r²SCAN DFPT electron–phonon coupling with its ground state, Boltzmann resistivity and Eliashberg equations (12 atoms, 243 k-points, 9-point q-mesh, 4,608-point fine k- and q-mesh): 70 min on 60 vCPUs (Intel Xeon).", "r²SCAN DFPT electron–phonon coupling with its ground state, Boltzmann resistivity and Eliashberg equations, completed despite an imaginary phonon (12 atoms, 405 k-points, 15-point q-mesh, 7,680-point fine k- and q-mesh): 4.4 h on 60 vCPUs (Intel Xeon).", "Together these used 336 vCPU-hours."]}}